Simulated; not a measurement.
{"formula": "Li2Sr2AsP", "space_group": "P-6m2", "property": "Bader charges", "method": {"name": "r²SCAN, with Bader's analysis of the density", "program": "our DFT code", "known_error": "In our tests on over 100 crystals, our DFT code's and VASP's mean charges of an element differed by 0.01 e in the median, and by about 0.3 e at most, in perchlorates, where our DFT code's match a calculation with all the electrons."}, "notes": ["A Bader charge is not an oxidation state: in a salt it's usually smaller, and in an alloy it also counts how the atoms share the space.", "Our own script averages the atoms' charges, and gives any maximum of the density on a bond between two like atoms of a non-metal or metalloid to those atoms.", "The remaining notes are on the crystal's structure and ground state.", "The gap in r²SCAN is typically 20 to 30% too narrow, by our tests."], "values": {"mean_charges_e": {"Li": 0.85, "Sr": 1.4, "As": -2.24, "P": -2.26}, "mean_basin_volumes_Å3": {"Li": 3.9, "Sr": 20.3, "As": 45.8, "P": 43.9}}, "structure": {"cell": {"a": 4.43, "c": 8.113}, "sites": [["Li", "1a", 0, 0, 0], ["Li", "1d", "1/3", "2/3", 0.5], ["Sr", "2i", "2/3", "1/3", 0.2465], ["As", "1b", 0, 0, 0.5], ["P", "1c", "1/3", "2/3", 0]], "relaxed_in": "r²SCAN", "starting_structure": "a calculated one from the Open Quantum Materials Database"}, "ground_state": {"method": "r²SCAN", "program": "our DFT code", "energy_above_hull_meV_per_atom": 3, "magnetic_order": "none"}, "run_times": {"this_property": ["Our DFT code, r²SCAN single point with Bader charges (6 atoms, 405 k-points): 4 s on 4 vCPUs (AMD EPYC)."]}}